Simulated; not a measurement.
{"formula": "Sc2Pt5Si3", "space_group": "Cmc2_1", "property": "relaxed structure and formation energy", "method": {"name": "r²SCAN", "program": "our DFT code", "known_error": "On alloys and other crystals with few anions or none in our tests, it missed measured formation enthalpies by 0.05 eV per atom and volumes by 1.5% on average. Its competing phases and elements may have used any of our builds. Put on one zero, their energies agreed within 0.13 meV per atom in nine of ten, but about one magnetic run in fifty ended in another state."}, "notes": ["A learned potential took the relaxation's first steps, and DFT finished it. No distortion of lower symmetry was looked for, except any that an order of spins or orbitals brings, so the crystal may be unstable against one.", "The values with spin–orbit coupling rest on a further run, with no atom moved. All the others leave it out. In our tests on six compounds, our DFT code and VASP differed by 0.01 eV per atom on average in the coupling's effect on the formation energy.", "The hull is built from a list of measured and predicted phases of these elements, in the same method. Most of those were relaxed by a learned potential and then loosely by DFT, which in a few left the potential's cell as it was.", "In our tests the cohesive energies of 22 transition metals missed by 0.4 eV per atom on average, and a compound carries its elements' errors in proportion.", "The states at the Fermi level are averaged over about 0.1 eV.", "A label such as Sc1 counts that element's sites, in the structure's order.", "The formation energy is relative to hcp Sc (ferromagnetic in r²SCAN, unlike the real metal; the moments lower that metal by about 40 meV per Sc atom), fcc Pt and diamond Si.", "Our list of phases has no other structure of this formula, so none was compared."], "values": {"formation_energy_eV_per_atom": -1.047, "energy_above_hull_meV_per_atom": 76, "cohesive_energy_eV_per_atom": 6.09, "band_gap_eV": 0.0, "states_at_fermi_level_per_eV_per_atom": 0.38, "unenhanced_sommerfeld_coefficient_mJ_per_K2_per_mol_of_atoms": 0.89, "density_g_per_cm3": 12.08, "volume_Å3_per_atom": 15.8, "magnetic_order": "none", "formation_energy_with_spin_orbit_eV_per_atom": -1.029, "band_gap_with_spin_orbit_eV": 0.0, "states_at_fermi_level_with_spin_orbit_per_eV_per_atom": 0.37, "dimensions_of_bonding": 3, "is_polar": true, "nearest_neighbours_Å": {"Pt–Si": 2.34, "Sc–Pt": 2.83}, "neighbours": {"Sc1": "8 Pt at 2.85 to 3.16 Å, 6 Si at 2.86 to 3.02 Å and 2 Sc at 3.45 Å", "Sc2": "9 Pt at 2.83 to 3.24 Å and 6 Si at 2.85 to 3.14 Å", "Pt1": "3 Si (2 at 2.42 and 1 at 2.44 Å), 3 Pt (1 at 2.75 and 2 at 2.81 Å) and 4 Sc (1 at 2.85, 2 at 2.95 and 1 at 3.16 Å)", "Pt2": "4 Si (1 at 2.38, 1 at 2.57 and 2 at 2.71 Å), 5 Pt (4 at 2.85 and 1 at 2.89 Å) and 3 Sc (2 at 3.08 and 1 at 3.24 Å)", "Pt3": "3 Si (1 at 2.34 and 2 at 2.42 Å), 4 Pt (1 at 2.75, 2 at 2.85 and 1 at 2.89 Å) and 3 Sc (1 at 2.83 and 2 at 2.90 Å)", "Pt4": "2 Si at 2.43 and 2.45 Å (122° apart), 5 Pt (1 at 2.77, 2 at 2.81 and 2 at 2.85 Å) and 2 Sc at 3.14 Å", "Pt5": "4 Si (3 at 2.41 and 1 at 2.61 Å), 1 Pt at 2.77 Å and 5 Sc (2 at 2.92, 2 at 2.97 and 1 at 3.09 Å)", "Si1": "4 Pt (1 at 2.38, 2 at 2.41 and 1 at 2.44 Å) and 4 Sc (2 at 2.85, 1 at 2.86 and 1 at 3.02 Å)", "Si2": "7 Pt at 2.34 to 2.71 Å and 3 Sc (2 at 3.09 and 1 at 3.12 Å)", "Si3": "5 Pt at 2.41 to 2.61 Å and 5 Sc (2 at 2.95, 2 at 3.00 and 1 at 3.14 Å)"}, "shortest_distances_of_other_pairs_Å": {"Si–Si": 3.42}, "lowest_mixture_of_other_formulas": [{"formula": "Sc2Pt3Si2", "space_group": "Pbam", "share_of_atoms": 0.7, "formation_energy_eV_per_atom": -1.274, "structure_is_from": "the Materials Project"}, {"formula": "Pt2Si", "space_group": "I4/mmm", "share_of_atoms": 0.3, "formation_energy_eV_per_atom": -0.769, "structure_is_from": "the Materials Project"}], "energy_above_that_mixture_meV_per_atom": 76}, "structure": {"cell": {"a": 4.157, "b": 22.824, "c": 6.66}, "sites": [["Sc", "4a", 0, 0.0201, 0], ["Sc", "4a", 0, 0.3257, 0.0202], ["Pt", "4a", 0, 0.1064, 0.3083], ["Pt", "4a", 0, 0.1918, 0.8571], ["Pt", "4a", 0, 0.2263, 0.2742], ["Pt", "4a", 0, 0.3774, 0.5288], ["Pt", "4a", 0, 0.4509, 0.1971], ["Si", "4a", 0, 0.102, 0.6744], ["Si", "4a", 0, 0.2726, 0.5883], ["Si", "4a", 0, 0.4482, 0.8054]], "relaxed_in": "r²SCAN", "before_relaxation": {"source": "a calculated one from the Alexandria database", "space_group": "Cmc2_1", "cell": {"a": 4.187, "b": 23.039, "c": 6.651}, "sites": [["Sc", "4a", 0, 0.0195, 0], ["Sc", "4a", 0, 0.3264, 0.026], ["Pt", "4a", 0, 0.1066, 0.3088], ["Pt", "4a", 0, 0.1922, 0.8594], ["Pt", "4a", 0, 0.2264, 0.2807], ["Pt", "4a", 0, 0.3774, 0.5254], ["Pt", "4a", 0, 0.4516, 0.1954], ["Si", "4a", 0, 0.1019, 0.6788], ["Si", "4a", 0, 0.2737, 0.5952], ["Si", "4a", 0, 0.4481, 0.8049]]}}, "notes_on_the_results": {"notes": ["No lower state came from starting with parallel or opposed spins."]}, "run_times": {"relaxation_and_ground_state": ["The learned potential PET-MAD, first guess at the structure, which DFT may not use (20 atoms): 13 s on 4 vCPUs (Intel Xeon).", "Our DFT code, r²SCAN single point, 2 runs (20 atoms): 33 s (120 k-points, light settings) and 41 s (36 k-points, spin-polarised) on 4 vCPUs (Intel Xeon).", "Our DFT code, r²SCAN single point, 10 runs: from 19 s (20 atoms, 120 k-points, spin-polarised, light settings) to 2.2 min (40 atoms, 96 k-points, spin-polarised, light settings) on 16 vCPUs (Intel Xeon), summing to 7.7 min.", "Our DFT code, r²SCAN relaxation (20 atoms, 120 k-points, 5 steps): 35 s on 16 vCPUs (Intel Xeon).", "Our DFT code, r²SCAN single point with band energies (20 atoms, 144 k-points, bands at 168 k-points): 53 s on 16 vCPUs (Intel Xeon).", "Our DFT code, r²SCAN single point with density of states (20 atoms, 100 k-points, 800-point k-mesh for the density of states): 35 s on 16 vCPUs (Intel Xeon).", "Our DFT code, r²SCAN+SOC single point with density of states (20 atoms, 100 k-points, 800-point k-mesh for the density of states): 3.1 min on 16 vCPUs (Intel Xeon).", "Together these used 3.5 vCPU-hours."]}}